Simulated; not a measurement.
{"formula": "HgMn(SCN)4", "space_group": "I-4", "property": "magnetic ground state among collinear orders", "method": {"name": "r²SCAN", "program": "dft", "known_error": "On insulators without a U in our tests, it told rightly whether a magnet has a net moment or is an antiferromagnet in 124 of 135, missed measured ordered moments by 0.4 μB on average, and gave an order to 9 of 22 that really have none. Its competing phases and elements may have used any of our builds. Put on one zero, their energies agreed within 0.13 meV per atom in nine of ten, but about one magnetic run in fifty ended in another state."}, "notes": ["The moments are spins alone, and a site's is that within a sphere whose radius is about 0.4 of its atom's shortest bond.", "The values with spin–orbit coupling rest on a further run, with no atom moved and the spins started along c. All the others leave it out."], "caution": "Some of these results are doubtful; see the notes after them.", "values": {"magnetic_order": "antiferromagnetic", "kind_of_order_is_decided_in_this_method": true, "net_moment_μB_per_formula_unit": 0.0, "site_moments_μB": {"Mn": [3.92, -3.92]}, "with_spin_orbit": {"sizes_of_spin_moments_μB": {"Mn": 3.92}}, "without_it_on_the_same_k_points": {"sizes_of_spin_moments_μB": {"Mn": 3.92}}, "list_of_orders": [{"order": "the ground state's order (spins opposed in none of the Mn–Mn pairs at 4.42 Å and half at 8.32 Å)", "energy_meV_per_magnetic_atom": -1.0}, {"order": "spins opposed in all of the Mn–Mn pairs at 4.42 Å and half at 8.32 Å", "energy_meV_per_magnetic_atom": -0.6}, {"order": "spins opposed in none of the Mn–Mn pairs at 4.42 Å and all at 8.32 Å", "energy_meV_per_magnetic_atom": -0.6}, {"order": "parallel spins", "energy_meV_per_magnetic_atom": 0}]}, "structure": {"cell": {"a": 11.345, "c": 4.422}, "sites": [["Hg", "2a", 0, 0, 0], ["Mn", "2c", 0, 0.5, 0.25], ["C", "8g", 0.0785, 0.271, 0.8799], ["N", "8g", 0.0481, 0.3565, 0.0048], ["S", "8g", 0.1237, 0.1534, 0.7003]], "relaxed_in": "r²SCAN", "starting_structure": "a calculated one from the Materials Project"}, "ground_state": {"method": "r²SCAN", "program": "dft", "energy_above_hull_meV_per_atom": 260}, "notes_on_the_results": {"notes": ["By their coarse meshes of k-points, the list's energies can be several meV off.", "Spins are parallel out to 4.42 Å, and opposed in half of the Mn–Mn pairs at 8.32 Å and in none at 8.84 Å. The spins form alternating (110) layers, 8.0 Å apart.", "This is the lowest state found from four collinear starts. The list's distances and energies, per Mn, are from rougher runs with fewer k-points, on the structure relaxed from parallel spins. With the full k-points, and relaxed only where that promised a gain, this state lies 1.0 meV per Mn below parallel spins. Relaxing this order promised next to no gain, so its structure is the one to which the parallel start relaxed.", "Without a U, the gap in r²SCAN of a compound with moments on an open d shell can be several times too narrow."]}}